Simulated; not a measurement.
{"formula": "Sr2RuRhGe2", "space_group": "P-4m2", "property": "Bader charges", "method": {"name": "r²SCAN, with Bader's analysis of the density", "program": "our DFT code", "known_error": "In our tests on over 100 crystals, our DFT code's and VASP's mean charges of an element differed by 0.01 e in the median, and by about 0.3 e at most, in perchlorates, where our DFT code's match a calculation with all the electrons."}, "notes": ["A Bader charge is not an oxidation state: in a salt it's usually smaller, and in an alloy it also counts how the atoms share the space.", "Our own script averages the atoms' charges, and gives any maximum of the density on a bond between two like atoms of a non-metal or metalloid to those atoms.", "Electrons between the atoms, as in an electride, count as an atom's unless the density has a maximum there."], "values": {"mean_charges_e": {"Sr": 1.27, "Ru": -0.58, "Rh": -0.73, "Ge": -0.62}, "mean_basin_volumes_Å3": {"Sr": 22.3, "Ru": 19.7, "Rh": 19.7, "Ge": 27.4}}, "structure": {"cell": {"a": 4.307, "c": 7.479}, "sites": [["Sr", "2g", 0, 0.5, 0.3146], ["Ru", "1a", 0, 0, 0], ["Rh", "1b", 0.5, 0.5, 0], ["Ge", "2g", 0, 0.5, 0.8327]], "relaxed_in": "r²SCAN", "starting_structure": "a calculated one from the Open Quantum Materials Database"}, "ground_state": {"method": "r²SCAN", "program": "our DFT code", "energy_above_hull_meV_per_atom": 3, "magnetic_order": "none"}, "run_times": {"this_property": ["Our DFT code, r²SCAN single point with Bader charges (6 atoms, 640 k-points): 27 s on 4 vCPUs (AMD EPYC)."]}}